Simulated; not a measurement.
{"material": "amorphous Hf₅₄Zr₄₆ oxide", "nominal_atomic_percent": {"Hf": 18.0, "O": 66.67, "Zr": 15.33}, "how_its_cells_were_made": "The learned potential PET-MAD-S 1.6 cooled 6 melts of about 100 atoms (starting temperature 4100 to 4500 K) at 91 to 98 K/ps, with its pressure corrected to DFT's, to 45% of their starting temperature, and then to 300 K in a few ps. VASP, in r²SCAN+rVV10 without spin, then relaxed each glass's atoms and volume at 0 K. Springs kept the hot anions from pairing. So fast a quench leaves more disorder than a real glass has, and the composition may really crystallise or unmix.", "cell": "Number 2 of 6. One cell's values scatter about the glass's.", "atoms_in_the_cell": {"Hf": 18, "O": 66, "Zr": 15}, "structure": {"method": "A learned potential's quench, last relaxed in r²SCAN+rVV10 by our DFT code.", "cubic_cell_side_angstrom": 10.677, "positions_angstrom": {"Hf": [[4.89, 9.98, 1.95], [9.96, 8.56, 10.54], [7.87, 1.16, 1.08], [5.59, 1.25, 6.41], [5.95, 5.07, 5.64], [4.46, 5.34, 8.85], [2.18, 10.36, 7.39], [10.06, 1.21, 6.75], [8.49, 4.8, 2.51], [8.21, 2.87, 4.98], [10.06, 8.64, 6.74], [2.87, 5.71, 3.9], [7.83, 10.24, 4.6], [6.15, 3.87, 0.43], [10.47, 5.35, 9.97], [2.13, 6.75, 7.14], [0.41, 1.55, 10.05], [7.78, 3.16, 8.36]], "O": [[9.6, 9.19, 8.66], [2.02, 4.08, 2.61], [5.53, 6.68, 9.94], [5.97, 0.73, 8.31], [7.39, 3.07, 1.78], [9.26, 1.55, 8.73], [5.73, 6.15, 7.33], [8.59, 10.23, 6.73], [1.68, 4.57, 5.23], [10.07, 3.21, 6.05], [1.41, 6.79, 2.86], [3.0, 5.4, 10.64], [3.31, 9.97, 5.82], [1.33, 8.52, 7.68], [1.02, 9.63, 3.52], [5.38, 3.35, 6.72], [0.36, 7.07, 5.71], [3.7, 0.98, 2.58], [8.24, 6.84, 2.93], [0.77, 7.13, 10.54], [9.22, 4.47, 8.62], [9.29, 1.06, 4.85], [3.12, 4.82, 7.44], [0.46, 10.29, 0.21], [6.87, 4.13, 4.02], [6.13, 0.89, 2.12], [5.89, 8.42, 1.05], [3.7, 9.24, 3.45], [3.38, 8.71, 0.7], [5.13, 10.59, 10.64], [5.78, 6.82, 4.56], [0.86, 3.58, 10.29], [4.18, 1.73, 4.92], [3.49, 9.99, 8.84], [4.4, 3.37, 9.84], [4.61, 3.49, 1.7], [1.67, 1.92, 5.38], [0.48, 10.3, 6.16], [3.5, 7.21, 8.57], [6.64, 8.66, 8.7], [6.61, 4.65, 9.2], [8.25, 10.17, 10.6], [6.07, 9.97, 5.87], [3.24, 7.05, 5.42], [9.75, 5.41, 4.28], [6.71, 1.5, 4.55], [8.53, 0.02, 2.68], [4.06, 6.45, 2.41], [7.67, 1.91, 6.8], [1.01, 1.19, 8.13], [9.82, 5.03, 1.14], [2.49, 1.63, 10.57], [9.8, 1.65, 0.94], [9.42, 3.13, 3.36], [8.87, 6.86, 9.99], [9.97, 8.56, 1.88], [1.08, 1.47, 2.91], [7.07, 2.27, 10.1], [4.24, 4.33, 4.62], [6.79, 5.48, 1.39], [8.72, 6.96, 7.12], [6.24, 9.15, 3.48], [7.83, 4.48, 6.4], [0.59, 5.72, 7.96], [9.16, 8.72, 4.77], [3.61, 1.55, 7.45]], "Zr": [[7.31, 6.7, 8.68], [3.17, 3.23, 6.14], [4.22, 1.21, 9.44], [10.18, 7.4, 3.61], [10.52, 10.62, 2.22], [4.76, 8.63, 5.01], [2.44, 0.27, 4.05], [9.87, 5.35, 6.46], [7.78, 10.37, 8.65], [0.65, 3.17, 3.99], [6.26, 7.1, 2.49], [2.47, 7.05, 1.1], [5.22, 2.33, 3.25], [4.76, 8.59, 9.79], [2.7, 3.52, 0.72]]}}, "density": {"method": "The volume that VASP's r²SCAN+rVV10 gave after the learned potential's quench.", "known_error": "It was 4% from the measured density (root mean square) in 45 oxide glasses and dense films.", "g_per_cm3": 7.69}, "thermal_conductivity": {"method": "Calculated by the harmonic theory of Allen and Feldman, in r²SCAN+rVV10 without spin, by our plane-wave PAW DFT code. That relaxed the cell's atoms again at its volume, to 0.003 eV/Å, and found its force constants by perturbation theory, at 500 eV and Γ. They were interpolated to 4×4×4 wavevectors, with the long-ranged forces of the Born charges. A mode's diffusivity sums its couplings to the others by the heat flux, and we gave that sum's delta function a Gaussian's standard deviation of 1.2 meV, which is four spacings of the lower half of the modes. The modes have Bose–Einstein statistics, and the structure is frozen at every temperature. Anharmonicity, the long free paths of sound waves, any electrons' heat and a film's interfaces are left out.", "known_error": "It usually reads low, and it failed its check on films. For about 55 bulk oxide glasses at room temperature, it gave a median 0.8 of the measured value, and 0.65 to 1.1 for eight in ten. About a quarter of those were measured as diffusivities, which we multiplied by our own heat capacities. For 19 oxide and nitride films the median was 0.8 too, but that range was 0.5 to 1.6, and it predicted the changes between one laboratory's films no better than assuming none. In–Zn and In–Ga–Zn oxides read 0.45 to 0.75, and no oxide of Hf or Zr could be checked. Other temperatures are nearly unchecked, and the cold values can be much lower still, as Si₃N₄'s was at 100 K.", "at_300_k_w_per_m_k": 0.891, "along_x_y_and_z_at_300_k_w_per_m_k": [0.877, 0.896, 0.9], "by_temperature_w_per_m_k": {"100 K": 0.418, "150 K": 0.595, "200 K": 0.728, "250 K": 0.824, "300 K": 0.891, "400 K": 0.974, "500 K": 1.02, "600 K": 1.05}}, "dielectric_response": {"method": "Perturbation theory in r²SCAN+rVV10 by our DFT code, on a shifted 2×2×2 mesh, with the ions' part from the harmonic modes at Γ. One soft mode can dominate that part in a cell.", "known_error": "These weren't themselves checked against measurements. In 356 oxide cells both constants were a median 2% above those of a method in VASP, whose static constant erred by about 25% against measured oxides. That one was 1.6 to 1.8 times too high for five of nine films with much La or Zr, and only 0.4 to 0.6 of the four highest measured constants, those of Nb₂O₅, SrTa₂O₆, LaLuO₃ and a bismuth borate.", "electronic_dielectric_constant": 4.56, "static_dielectric_constant": 21.4, "mean_born_charges_e": {"Hf": 5.07, "O": -2.56, "Zr": 5.18}}, "run_times": ["r²SCAN+rVV10 relaxation, perturbation theory with a field and Allen–Feldman sums in our DFT code (99 atoms): 810 s on 16 vCPUs (AMD EPYC)."]}